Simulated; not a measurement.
{"formula": "In2VBr5", "space_group": "Fmm2", "property": "relaxed structure and formation energy", "method": {"name": "r²SCAN+U+rVV10 (U = 1 eV on V)", "program": "dft", "known_error": "On oxides and halides with a U in our tests, it missed measured formation enthalpies by 0.03 eV per atom and volumes by 2% on average. Its competing phases and elements may have used any of our builds. Put on one zero, their energies agreed within 0.13 meV per atom in nine of ten, but about one magnetic run in fifty ended in another state."}, "notes": ["A learned potential took the relaxation's first steps, and DFT finished it. No distortion of lower symmetry was looked for, except any that an order of spins or orbitals brings, so the crystal may be unstable against one.", "The hull is built from a list of measured and predicted phases of these elements, in the same method. Most of those were relaxed by a learned potential and then loosely by DFT, which in a few left the potential's cell as it was.", "The energies of the metals with a U, and of O₂, F₂ and Cl₂, each have a shift that is fitted to measured formation enthalpies.", "A label such as Br1 counts that element's sites, in the structure's order.", "The formation energy is relative to fcc In, V's fitted energy and solid Br₂.", "Our list of phases has no other structure of this formula, so none was compared.", "Its gap is called direct or indirect in the zone of the magnetic cell, which is twice as large as the crystal's primitive cell and folds its bands.", "In our tests on five chlorides and bromides, the gap in r²SCAN with a U was up to 1.5 eV too narrow.", "r²SCAN+U+rVV10 can choose the wrong magnetic order, or give one to a crystal that really has none."], "caution": "Some of these results are doubtful; see the notes after them.", "structure": {"cell": {"a": 10.308, "b": 10.934, "c": 9.82}, "sites": [["In", "8b", 0.25, 0.25, 0], ["V", "4a", 0, 0, 0.2322], ["Br", "4a", 0, 0, 0.4709], ["Br", "8c", 0, 0.2338, 0.2025], ["Br", "8d", 0.229, 0, 0.1674]], "relaxed_in": "r²SCAN+U+rVV10 (U = 1 eV on V)", "before_relaxation": {"source": "a calculated one from the Alexandria database", "space_group": "Fmm2", "cell": {"a": 9.596, "b": 11.774, "c": 11.663}, "sites": [["In", "8b", 0.25, 0.25, 0], ["V", "4a", 0, 0, 0.1926], ["Br", "4a", 0, 0, 0.3959], ["Br", "8c", 0, 0.2206, 0.1774], ["Br", "8d", 0.232, 0, 0.1092]]}}, "values": {"formation_energy_eV_per_atom": -0.805, "energy_above_hull_meV_per_atom": 180, "band_gap_eV": 1.2, "gap_is_direct": false, "least_direct_gap_eV": 1.27, "density_g_per_cm3": 4.08, "volume_Å3_per_atom": 34.59, "magnetic_order": "antiferromagnetic", "kind_of_order_is_decided_in_this_method": true, "net_moment_μB_per_formula_unit": 0.0, "dimensions_of_bonding": 2, "is_polar": true, "nearest_neighbours_Å": {"V–Br": 2.34, "In–Br": 3.2}, "neighbours": {"In": "6 Br (2 at 3.20, 2 at 3.26 and 2 at 3.77 Å) [2 more Br at 3.90 Å]", "V": "5 Br (1 at 2.34, 2 at 2.44 and 2 at 2.57 Å) [VBr₅ square pyramid]", "Br1": "1 V at 2.34 Å and 4 In at 3.77 Å", "Br2": "1 V at 2.57 Å and 2 In at 3.26 Å", "Br3": "1 V at 2.44 Å and 2 In at 3.20 Å"}, "lowest_mixture_of_other_formulas": [{"formula": "In7Br9", "space_group": "Pa-3", "share_of_atoms": 0.5, "formation_energy_eV_per_atom": -0.812, "structure_is_from": "the Materials Project"}, {"formula": "VBr2", "space_group": "P-3m1", "share_of_atoms": 0.375, "formation_energy_eV_per_atom": -1.209, "structure_is_from": "the Materials Project"}, {"formula": "InBr3", "space_group": "C2/m", "share_of_atoms": 0.125, "formation_energy_eV_per_atom": -1.007, "structure_is_from": "the Materials Project"}], "energy_above_that_mixture_meV_per_atom": 180}, "notes_on_the_results": {"notes": ["The crystal's relaxation moved far from the starting structure.", "Through its 6 Br, In shares edges with 4 In and 2 V, and corners with 2 In (In–Br–In 171°) and 2 V. Through its 5 Br, V shares edges with 4 In, and corners with 4 In.", "The strongest bonds, judged by their lengths, form layers, and the shortest contact between those is Br–Br at 3.40 Å.", "Occupations of the d shells' natural orbitals, out of 1 for each spin, with U = 1 eV on V: V, majority 0.99 × 2, 0.33, 0.26, 0.23 and minority 0.24, 0.20, 0.13, 0.07, 0.06.", "The electrons with a U may settle in several states, and this is the lowest that a search found in this cell."]}, "run_times": {"relaxation_and_ground_state": ["The learned potential PET-OMat, first guess at the structure, which DFT may not use (8 atoms): 12 s on 4 vCPUs (AMD EPYC).", "r²SCAN+U+rVV10 single point, 14 runs: from 10 s (8 atoms, 3×3×3 k-mesh, light settings) to 25 s (16 atoms, 16 k-points, spin-polarised, light settings) on 4 vCPUs (Intel Xeon), summing to 4.5 min.", "r²SCAN+U+rVV10 single point, 4 runs (16 atoms, spin-polarised, light settings): from 5 s (16 k-points) to 14 s (32 k-points) on 16 vCPUs, summing to 29 s.", "r²SCAN+U+rVV10 search for the lowest filling of the orbitals, 2 runs (spin-polarised, light settings): 28 s (8 atoms, 2×2×2 k-mesh) and 32 s (16 atoms, 4 k-points) on 4 vCPUs (Intel Xeon).", "r²SCAN+U+rVV10 relaxation, 4 runs (spin-polarised): from 8 s (8 atoms, 45 k-points, 6 steps) to 52 s (8 atoms, 144 k-points, 6 steps) on 16 vCPUs, summing to 1.7 min.", "r²SCAN+U+rVV10 single point with band energies, 2 runs (16 atoms, 72 k-points, spin-polarised): 34 s (bands at 14 k-points) and 57 s (bands at 43 k-points) on 16 vCPUs (Intel Xeon).", "Together these used 83 vCPU-minutes."]}}